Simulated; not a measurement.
{"formula": "Y3Fe3Bi", "space_group": "P6_3/m", "property": "band gap", "method": {"name": "HSE06, without phonons or spin–orbit coupling", "program": "dft", "known_error": "In our tests HSE06 closed several narrow gaps, of up to 0.3 eV, and an optical one of 0.75 eV. A zero can also be false where the real crystal has a lower symmetry."}, "notes": ["The run keeps the crystal's symmetry, so it could miss a gap that needs orbitals or charges to order.", "The remaining notes are on the crystal's structure and ground state.", "r²SCAN puts the magnetic metals Cr, Fe and Co too low in energy beside many of their compounds, so one that has been made can seem unstable, most of all where that element is among its competing phases.", "r²SCAN can give a metal moments that are too large, or that the real one lacks, and can choose the wrong order."], "values": {"band_gap_eV": 0.0}, "structure": {"cell": {"a": 9.278, "c": 4.335}, "sites": [["Y", "6h", 0.3979, 0.0813, 0.25], ["Fe", "6h", 0.0221, 0.8654, 0.25], ["Bi", "2c", "1/3", "2/3", 0.25]], "relaxed_in": "r²SCAN", "starting_structure": "a calculated one from the Alexandria database"}, "ground_state": {"method": "r²SCAN", "program": "dft", "energy_above_hull_meV_per_atom": 111, "band_gap_eV": 0.0, "band_gap_with_spin_orbit_eV": 0.0, "magnetic_order": "ferromagnetic"}, "notes_on_the_results": {"notes": ["Neither spin has a gap at the Fermi level in HSE06."]}, "run_times": {"this_property": ["HSE06 single point with band energies (14 atoms, 54 k-points, bands at 9 k-points, spin-polarised): 3.3 min on 16 vCPUs (Intel Xeon).", "HSE06 single point (14 atoms, 54 k-points, spin-polarised): 64 s on 16 vCPUs (AMD EPYC).", "Together these used 70 vCPU-minutes."]}}